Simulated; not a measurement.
{"formula": "InSnSe3", "space_group": "P-1", "property": "band gap", "method": {"name": "HSE06, without phonons or spin–orbit coupling, but for the values that name the coupling", "program": "dft", "known_error": "In our tests HSE06 closed several narrow gaps, of up to 0.3 eV, and an optical one of 0.75 eV. A zero can also be false where the real crystal has a lower symmetry."}, "notes": ["The calculation keeps the crystal's symmetry, so it could miss a gap that needs orbitals or charges to order, or atoms to pair."], "structure": {"cell": {"a": 6.112, "b": 6.904, "c": 7.627, "alpha": 106.95, "beta": 90.55, "gamma": 115.24}, "sites": [["In", "2i", 0.2579, 0.1628, 0.4046], ["Sn", "2i", 0.4007, 0.174, 0.9069], ["Se", "2i", 0.1736, 0.8483, 0.069], ["Se", "2i", 0.188, 0.8536, 0.5748], ["Se", "2i", 0.5093, 0.4976, 0.2616]], "relaxed_in": "r²SCAN+rVV10", "starting_structure": "a calculated one from the Alexandria database"}, "values": {"band_gap_eV": 0.0, "band_gap_with_spin_orbit_eV": 0.0}, "ground_state": {"method": "r²SCAN+rVV10", "program": "dft", "energy_above_hull_meV_per_atom": 65, "band_gap_eV": 0.0, "band_gap_with_spin_orbit_eV": 0.0, "magnetic_order": "none"}, "notes_on_the_results": {"notes": ["When HSE06 is made self-consistent with spin–orbit coupling, there is still no gap."]}, "run_times": {"this_property": ["HSE06 single point with band energies (10 atoms, 60 k-points, bands at 5 k-points): 5.0 min on 16 vCPUs (AMD EPYC).", "r²SCAN+SOC single point with band energies (10 atoms, 120 k-points, with a search for the band edges over many further k-points): 36 s on 16 vCPUs (AMD EPYC).", "HSE06+SOC single point with band energies (10 atoms, 60 k-points, bands at 1 k-point): 35 min on 32 vCPUs (AMD EPYC).", "r²SCAN single point (10 atoms, 48 k-points): 30 s on 4 vCPUs (AMD EPYC).", "r²SCAN single point (10 atoms, 336 k-points): 22 s on 16 vCPUs (AMD EPYC).", "r²SCAN single point with band energies (10 atoms, 192 k-points, bands at 454 k-points): 29 s on 16 vCPUs (AMD EPYC).", "Together these used 20 vCPU-hours."]}}